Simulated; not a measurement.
{"formula": "WSe2", "space_group": "P-6m2", "property": "spin–orbit splittings at the band edges", "method": {"name": "r²SCAN with spin–orbit coupling", "program": "dft", "known_error": "In our tests on 11 semiconductors with no atom heavier than tellurium, r²SCAN's split-off energies were typically 5% under the measured ones (in Carrier and Wei, arXiv:cond-mat/0403409), while its gaps are usually too narrow, and its spin splittings have had only one test against measurement (Sakano et al., arXiv:1205.3005)."}, "notes": ["The bands, and so the gap, were made self-consistent with spin–orbit coupling, with no atom moved.", "Coordinates of k are in the reciprocal axes of the conventional cell.", "The remaining notes are on the crystal's structure and ground state.", "The gap in r²SCAN+rVV10 is typically 20 to 30% too narrow, by our tests.", "With spin–orbit coupling a gap in r²SCAN+rVV10 is usually too narrow, so it needn't be nearer the real one than the gap without."], "values": {"r²SCAN_gap_without_the_coupling_eV": 1.2, "r²SCAN_gap_with_the_coupling_eV": 1.08, "valence_top_at": "Γ", "conduction_bottom_at": "near k = (0.19, 0.19, 0)", "valence_spin_splitting_meV": 0, "valence_spin_splitting_coefficient_α_eV_Å": "under 0.05", "conduction_spin_splitting_meV": 82}, "measured": ["Measured on WSe2 (P-6m2): optical gap 1.65 eV (film, 1 layer, A exciton absorption peak)."], "structure": {"cell": {"a": 3.303, "c": 26.503}, "sites": [["W", "1a", 0, 0, 0], ["W", "1d", "1/3", "2/3", 0.5], ["W", "2g", 0, 0, 0.2517], ["Se", "2g", 0, 0, 0.4372], ["Se", "2h", "1/3", "2/3", 0.0628], ["Se", "2i", "2/3", "1/3", 0.1889], ["Se", "2i", "2/3", "1/3", 0.3145]], "relaxed_in": "r²SCAN+rVV10", "starting_structure": "a calculated one from the Open Quantum Materials Database"}, "ground_state": {"method": "r²SCAN+rVV10", "program": "dft", "energy_above_hull_meV_per_atom": 5, "magnetic_order": "none"}, "notes_on_the_results": {"notes": ["Without the coupling, the valence edge at Γ has three levels within 276 meV. With it, the second pair of levels there lies 264 meV lower than the first, and the third 280 meV lower. The closest fit to one threefold level has a split-off energy of 8.3 meV. That doesn't count as a value, since unrelated levels can fit so small an energy by chance.", "Without the coupling, the conduction edge isn't a threefold level that lies clear of the other bands, so it gets no split-off energy.", "Spins at the valence edge: the band's two branches lie within 1 meV of each other. Near Γ they have no splitting that is linear in k, or one with a coefficient under 0.05 eV Å.", "Spins at the conduction edge: the band's two branches lie 82 meV apart, with their spins along [0 0 1]. The edge is a valley away from the k-points at which time reversal makes them meet, so it has no linear coefficient.", "The remaining notes are on the crystal's structure and ground state.", "The crystal lies 5 meV per atom above another structure of this formula, a measured one (COD 9012193) in space group P6_3/mmc."]}, "run_times": {"this_property": ["r²SCAN single point, 2 runs (12 atoms): 8 s (49 k-points) and 29 s (242 k-points) on 4 vCPUs (AMD EPYC).", "r²SCAN single point with band energies, 2 runs (12 atoms, 49 k-points): 18 s (bands at 18 k-points) and 31 s (bands at 47 k-points) on 4 vCPUs (AMD EPYC).", "r²SCAN+SOC single point with band energies (12 atoms, 49 k-points, with a search for the band edges over many further k-points): 42 s on 16 vCPUs (AMD EPYC).", "Together these used 17 vCPU-minutes."]}}